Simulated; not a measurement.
{"formula": "V3W6Cr2", "space_group": "C2/m", "property": "magnetic ground state among collinear orders", "method": {"name": "r²SCAN", "program": "dft", "known_error": "On metals of V to Ni other than oxides and halides in our tests, it told rightly whether a magnet has a net moment or is an antiferromagnet in 82 of 96, made strong magnets' net moments 14% too large on average, and gave moments to 13 of 22 that have no magnetic order. Its competing phases and elements may have used any of our builds. Put on one zero, their energies agreed within 0.13 meV per atom in nine of ten, but about one magnetic run in fifty ended in another state."}, "notes": ["The moments are spins alone, and a site's is that within a sphere whose radius is about 0.4 of its atom's shortest bond.", "A label such as V1 counts that element's sites, in the structure's order.", "The values with spin–orbit coupling rest on a further run, with no atom moved and the spins started along c. All the others leave it out.", "r²SCAN puts the magnetic metals Cr, Fe and Co too low in energy beside many of their compounds, so one that has been made can seem unstable, most of all where that element is among its competing phases.", "Plain r²SCAN's moments in the antiferromagnetic metals that we tested were about right where the measured ones are large, but 1 to 2 μB too high where those are about 2 μB or less. Plain r²SCAN also gives moments, small or large, to many metals that have no magnetic order."], "caution": "Some of these results are doubtful; see the notes after them.", "structure": {"cell": {"a": 27.844, "b": 4.336, "c": 2.674, "beta": 94.03}, "sites": [["V", "2a", 0, 0, 0], ["V", "4i", 0.1802, 0, 0.4564], ["W", "4i", 0.0885, 0, 0.7279], ["W", "4i", 0.2732, 0, 0.1819], ["W", "4i", 0.3652, 0, 0.9063], ["Cr", "4i", 0.4577, 0, 0.6371]], "relaxed_in": "r²SCAN", "starting_structure": "a calculated one from the Alexandria database"}, "values": {"magnetic_order": "antiferromagnetic", "kind_of_order_is_decided_in_this_method": true, "net_moment_μB_per_formula_unit": 0.0, "site_moments_μB": {"V1": [1.21, -1.21], "V2": [0.09, -0.09], "W1": [0.24, -0.24], "W2": [0.05, -0.05], "W3": [0.09, -0.09], "Cr": [1.96, -1.96]}, "with_spin_orbit": {"sizes_of_spin_moments_μB": {"V": {"from": 0.08, "to": 1.2}, "W": {"from": 0.04, "to": 0.23}, "Cr": 1.95}}, "without_it_on_the_same_k_points": {"sizes_of_spin_moments_μB": {"V": {"from": 0.09, "to": 1.21}, "W": {"from": 0.05, "to": 0.24}, "Cr": 1.95}}, "list_of_orders": [{"order": "the ground state's order (spins opposed in all of the Cr–Cr pairs at 2.41 Å, all of the Cr–V1 pairs at 2.60 Å and none of the Cr–Cr pairs at 11.66 Å)", "energy_meV_per_magnetic_atom": -40}, {"order": "spins opposed in all of the Cr–Cr pairs at 2.41 Å, all of the Cr–V1 pairs at 2.60 Å and all of the Cr–Cr pairs at 11.66 Å (0.9 μB on V and 1.5 μB on Cr)", "energy_meV_per_magnetic_atom": -38}, {"order": "spins opposed in all of the Cr–Cr pairs at 2.41 Å and half at 11.66 Å (no moment on V and 1.0 μB on Cr)", "energy_meV_per_magnetic_atom": -3.8}, {"order": "no moments", "energy_meV_per_magnetic_atom": 0}]}, "ground_state": {"method": "r²SCAN", "program": "dft", "energy_above_hull_meV_per_atom": 74}, "notes_on_the_results": {"notes": ["By their coarse meshes of k-points, the list's energies can be several meV off.", "Spins are opposed in all of the Cr–Cr pairs at 2.52 Å and in all of the Cr–V1 pairs at 2.62 Å.", "This is the lowest state found from 19 collinear starts. The list's distances and energies, per magnetic atom, are from rougher runs with fewer k-points, on the structure relaxed from parallel spins. With the two compared states relaxed and with the full k-points, this state lies 59 meV per magnetic atom below the state without moments. The atoms that count as magnetic here are 1/3 of the V and all of the Cr."]}}